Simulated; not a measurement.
{"formula": "SrEu2Ti2O7", "space_group": "I4/mmm", "property": "Mössbauer parameters", "of": {"nucleus": "151Eu"}, "method": {"name": "r²SCAN", "program": "dft", "known_error": "In our tests its isomer shifts missed 26 measured ones by 1.3 mm/s on average, of a range of 14."}, "notes": ["The parameters are for atoms at rest. Velocities are for the γ ray of 21.54 keV. The coupling is eQVzz, for the ground level's tabulated quadrupole moment Q of +903 mb (Stone, IAEA, INDC(NDS)-0833, 2021).", "The isomer shift is against EuF₃, from the density at the nucleus by a straight line that is fitted to the measured shifts of 26 sites. It spreads the shifts of Eu(II) about half as widely again as they are measured. For Eu(III) it has held only in oxides and a fluoride. Beside Cl and Br, r²SCAN left that ion partly divalent, and its shift 4 mm/s too low. We haven't compared this nucleus's calculated couplings with measured ones.", "Spin–orbit coupling is left out, which can move the gradients at and beside Eu. In our tests it moved some heavy elements' by next to nothing, and Bi's in Bi₂Se₃ by over half.", "The gradients are those of the magnetic state, whose order, uneven filling of the orbitals or slight distortion can give a site a gradient or an asymmetry that the structure's symmetry forbids.", "The remaining notes are on the crystal's structure and ground state.", "r²SCAN can make the volume of a compound of divalent Eu 5% too small.", "r²SCAN puts europium's filled 4f states too high, so the real gap may be much wider than r²SCAN's.", "r²SCAN can choose the wrong magnetic order, or give one to a crystal that really has none."], "structure": {"cell": {"a": 3.902, "c": 20.053}, "sites": [["Sr", "2a", 0, 0, 0], ["Eu", "4e", 0, 0, 0.1836], ["Ti", "4e", 0, 0, 0.4012], ["O", "2b", 0, 0, 0.5], ["O", "4e", 0, 0, 0.3023], ["O", "8g", 0, 0.5, 0.0988]], "relaxed_in": "r²SCAN", "starting_structure": "a calculated one from the Open Quantum Materials Database"}, "values": {"sites": {"Eu": {"isomer_shift_mm_per_s": -10.0, "quadrupole_coupling_mm_per_s": -18.58, "Vzz_1e21_V_per_m2": -14.8, "asymmetry": 0.02, "Vzz_axis": "along c (towards a neighbouring O)"}}}, "ground_state": {"method": "r²SCAN", "program": "dft", "energy_above_hull_meV_per_atom": 0, "magnetic_order": "antiferromagnetic"}, "notes_on_the_results": {"notes": ["No hyperfine field is given, since in our tests at Eu and Gd its contact part was 3 to 8 times the whole measured field."]}, "run_times": {"this_property": ["r²SCAN single point with electric field gradients (24 atoms, 400 k-points, spin-polarised): 73 s on 16 vCPUs (AMD EPYC)."]}}